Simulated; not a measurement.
{"formula": "Ti3NbSn2N2", "space_group": "P3m1", "property": "relaxed structure and formation energy", "method": {"name": "r²SCAN", "program": "dft", "known_error": "On compounds other than oxides and halides in our tests, it missed measured formation enthalpies by 0.06 eV per atom and volumes by 1.6% on average. Its competing phases and elements may have used any of our builds. Put on one zero, their energies agreed within 0.13 meV per atom in nine of ten, but about one magnetic run in fifty ended in another state."}, "notes": ["A learned potential took the relaxation's first steps, and DFT finished it. No distortion of lower symmetry was looked for, except any that an order of spins or orbitals brings, so the crystal may be unstable against one.", "The values with spin–orbit coupling rest on a further run, with no atom moved. All the others leave it out.", "The hull is built from a list of measured and predicted phases of these elements, in the same method. Most of those were relaxed by a learned potential and then loosely by DFT, which in a few left the potential's cell as it was.", "In our tests the cohesive energies of 22 transition metals missed by 0.4 eV per atom on average, and a compound carries its elements' errors in proportion.", "The states at the Fermi level are averaged over about 0.1 eV.", "A label such as Ti1 counts that element's sites, in the structure's order.", "Our list of phases has no other structure of this formula, so none was compared."], "caution": "Some of these results are doubtful; see the notes after them.", "values": {"formation_energy_eV_per_atom": -1.042, "energy_above_hull_meV_per_atom": 76, "cohesive_energy_eV_per_atom": 5.62, "band_gap_eV": 0.0, "states_at_fermi_level_per_eV_per_atom": 0.58, "unenhanced_sommerfeld_coefficient_mJ_per_K2_per_mol_of_atoms": 1.36, "density_g_per_cm3": 7.07, "volume_Å3_per_atom": 14.74, "magnetic_order": "none", "list_of_orders": [{"order": "parallel spins", "energy_meV_per_magnetic_atom": -1.1}, {"order": "no moments", "energy_meV_per_magnetic_atom": 0}], "formation_energy_with_spin_orbit_eV_per_atom": -1.042, "band_gap_with_spin_orbit_eV": 0.0, "states_at_fermi_level_with_spin_orbit_per_eV_per_atom": 0.58, "dimensions_of_bonding": 3, "is_polar": true, "nearest_neighbours_Å": {"Ti–N": 2.07, "Nb–N": 2.21, "Ti–Sn": 2.94}, "neighbours": {"Ti1": "3 N at 2.07 Å, 3 Nb at 2.86 Å, 3 Sn at 2.95 Å and 6 Ti at 3.18 Å", "Ti2 and Ti3": "3 N at 2.11 Å, 9 Ti (3 at 2.77 and 6 at 3.18 Å) and 3 Sn at 2.94 Å", "Nb": "3 N at 2.21 Å, 3 Ti at 2.86 Å, 3 Sn at 2.96 Å and 6 Nb at 3.18 Å", "Sn1": "3 Ti at 2.94 Å, 3 Nb at 2.96 Å and 6 Sn at 3.18 Å [anticuboctahedron]", "Sn2": "6 Ti (3 at 2.94 and 3 at 2.95 Å) and 6 Sn at 3.18 Å [anticuboctahedron]", "N1": "6 Ti at 2.11 Å [NTi₆ octahedron, angles 82 to 98°]", "N2": "3 Ti at 2.07 Å and 3 Nb at 2.21 Å [NTi₃Nb₃ octahedron, angles 84 to 100°]"}, "lowest_mixture_of_other_formulas": [{"formula": "Ti6N5", "space_group": "C2/m", "share_of_atoms": 0.55, "formation_energy_eV_per_atom": -1.854, "structure_is_from": "Alexandria"}, {"formula": "Ti2Sn3", "space_group": "Cmce", "share_of_atoms": 0.188, "formation_energy_eV_per_atom": -0.303, "structure_is_from": "the Materials Project"}, {"formula": "Nb6Sn5", "space_group": "Immm", "share_of_atoms": 0.177, "formation_energy_eV_per_atom": -0.183, "structure_is_from": "the Materials Project"}, {"formula": "NbSn2", "space_group": "Fddd", "share_of_atoms": 0.086, "formation_energy_eV_per_atom": -0.114, "structure_is_from": "the Materials Project"}], "energy_above_that_mixture_meV_per_atom": 76}, "structure": {"cell": {"a": 3.177, "c": 13.493}, "sites": [["Ti", "1a", 0, 0, 0], ["Ti", "1a", 0, 0, 0.3415], ["Ti", "1b", "1/3", "2/3", 0.495], ["Nb", "1b", "1/3", "2/3", 0.8377], ["Sn", "1a", 0, 0, 0.6655], ["Sn", "1b", "1/3", "2/3", 0.171], ["N", "1c", "2/3", "1/3", 0.4181], ["N", "1c", "2/3", "1/3", 0.9284]], "relaxed_in": "r²SCAN", "before_relaxation": {"source": "a calculated one from the Open Quantum Materials Database", "space_group": "P3m1", "cell": {"a": 3.187, "c": 13.552}, "sites": [["Ti", "1a", 0, 0, 0], ["Ti", "1a", 0, 0, 0.3412], ["Ti", "1b", "1/3", "2/3", 0.4949], ["Nb", "1b", "1/3", "2/3", 0.8366], ["Sn", "1a", 0, 0, 0.6645], ["Sn", "1b", "1/3", "2/3", 0.1705], ["N", "1c", "2/3", "1/3", 0.4181], ["N", "1c", "2/3", "1/3", 0.9269]]}}, "notes_on_the_results": {"notes": ["Through its 3 N, Ti1 shares edges with 3 Nb, and corners with 6 Ti (Ti–N–Ti 100°) and 3 Nb. Through their 3 N, Ti2 and Ti3 each share edges with 3 Ti, and corners with 9 Ti (Ti–N–Ti 98 to 180°). Through its 3 N, Nb shares edges with 3 Ti, and corners with 3 Ti and 6 Nb (Nb–N–Nb 92°). That count leaves out Sn.", "The formation energy is relative to ω-Ti (lower in r²SCAN than its usual form), bcc Nb, grey Sn and N₂ molecules.", "This is the lowest state found from eight collinear starts. The list's distances and energies, per Ti, are from rougher runs with fewer k-points, on the structure relaxed from parallel spins. With the two compared states relaxed and with the full k-points, the lowest of them loses its moments."]}, "run_times": {"relaxation_and_ground_state": ["The learned potential PET-MAD, first guess at the structure, which DFT may not use (8 atoms): 12 s on 4 vCPUs (AMD EPYC).", "r²SCAN single point, 9 runs (8 atoms): from 13 s (288 k-points, light settings) to 43 s (972 k-points) on 4 vCPUs (Intel Xeon), summing to 3.9 min.", "r²SCAN single point, 6 runs (spin-polarised): from 10 s (8 atoms, 972 k-points) to 52 s (16 atoms, 144 k-points, light settings) on 16 vCPUs, summing to 3.1 min.", "r²SCAN relaxation, 2 runs (8 atoms): 20 s (972 k-points, 4 steps) and 25 s (432 k-points, 6 steps) on 16 vCPUs (Intel Xeon).", "r²SCAN single point with band energies (8 atoms, 432 k-points, bands at 192 k-points): 11 s on 16 vCPUs (Intel Xeon).", "r²SCAN single point with density of states (8 atoms, 225 k-points, 1,800-point k-mesh for the density of states): 23 s on 4 vCPUs (Intel Xeon).", "r²SCAN+SOC single point with density of states (8 atoms, 225 k-points, 1,800-point k-mesh for the density of states): 14 s on 16 vCPUs (AMD EPYC).", "Together these used 85 vCPU-minutes."]}}